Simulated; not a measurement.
{"formula": "Ba2IrIn", "space_group": "Cm", "property": "Bader charges", "method": {"name": "r²SCAN+rVV10, with Bader's analysis of the density", "program": "our DFT code", "known_error": "In our tests on over 100 crystals, our DFT code's and VASP's mean charges of an element differed by 0.01 e in the median, and by about 0.3 e at most, in perchlorates, where our DFT code's match a calculation with all the electrons."}, "notes": ["A Bader charge is not an oxidation state: in a salt it's usually smaller, and in an alloy it also counts how the atoms share the space.", "Our own script averages the atoms' charges, and gives any maximum of the density on a bond between two like atoms of a non-metal or metalloid to those atoms.", "The values leave out spin–orbit coupling."], "caution": "Some of these results are doubtful; see the notes after them.", "values": {"mean_charges_e": null}, "structure": {"cell": {"a": 8.835, "b": 4.236, "c": 8.8, "beta": 106.6}, "sites": [["Ba", "2a", 0, 0, 0], ["Ba", "2a", 0.1449, 0, 0.5115], ["Ir", "2a", 0.4673, 0, 0.2551], ["In", "2a", 0.7723, 0, 0.2559]], "relaxed_in": "r²SCAN+rVV10", "starting_structure": "a calculated one from the Alexandria database"}, "ground_state": {"method": "r²SCAN+rVV10", "program": "our DFT code", "energy_above_hull_meV_per_atom": 127, "magnetic_order": "ferromagnetic", "kind_of_order_is_decided_in_this_method": false}, "notes_on_the_results": {"notes": ["A run for this analysis departs from the ground state's: a moment differs by 0.33 μB. So one of the two isn't converged, or they are in different states. For that reason its figures, which follow, don't count as the crystal's values.", "Bader charges, in e, as each element's mean: Ba +0.84, Ir −1.62 and In −0.06.", "The atoms' regions have mean volumes, in Å³, of: Ba 47.0, Ir 34.6 and In 29.2.", "The remaining notes are on the crystal's structure and ground state.", "The magnetic order is undecided, since no order with opposed spins was tried. DFT often gives a metal weak moments that the real one lacks, so this one's may not be real."]}, "run_times": {"this_property": ["Our DFT code, r²SCAN+rVV10 single point with Bader charges (4 atoms, 1,512 k-points, spin-polarised): 3.6 min on 16 vCPUs (AMD EPYC)."]}}